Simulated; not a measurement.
{"material": "amorphous Hf₆₃Zr₃₇ oxide", "family": "amorphous high-κ oxides", "design": {"base": "Hf", "second": "Zr", "second_percent": 37, "third": null, "third_percent": 0, "fourth": null, "fourth_percent": 0, "nitrogen": 0}, "nominal_atomic_percent": {"Hf": 21.0, "O": 66.67, "Zr": 12.33}, "method": "One cell of this glass, which learned potentials quenched from the melt and DFT then relaxed. One cell's values scatter about the glass's. Springs kept the hot anions from pairing. So fast a quench leaves more disorder than a real glass has, and the composition may really crystallise or unmix. VASP then calculated the cells in r²SCAN+rVV10 at one k-point, without spin. A cell counts as relaxed if no force is over 0.15 eV/Å. A learned potential proposes how the ions follow a strain or a field, and directions in which it slides are pinned. That can leave one cell's modulus a fifth too high. The moduli are Voigt's averages, an upper bound. Neighbours are counted within 1.32 times the cation's usual distance to its three nearest anions, and their means are over the cations. The mean bond length averages each kind of bond's median. The formation energy is from the elements' crystals and molecules, whose runs had their own cutoff and k-meshes, with no correction. The electrons' responses are plain r²SCAN's. The spectrum is of independent electrons on a finer mesh, with the empty bands raised by HSE06's shift. Tauc's line is fitted where α is 30,000 to 200,000 per cm, and no gap is given where it ends well below the cells' lowest transitions. The index is at 633 nm, from ε∞ in a finite field, with that spectrum's dispersion.", "check_against_measurements": {"summary": "Against measurements on dense films and bulk glasses of oxides and oxynitrides, this method's mean error, and its root-mean-square error in a change, were: density 1% low and 5% (45 cases); Young's modulus 18% low and 21% (29 cases); index 1% high and 3% (34 cases); dielectric constant κ 3% low and 37% (76 cases); Tauc gap 13% low and 23% (31 cases, and 1 with no value). Over amorphous materials of all sorts, they were 1% high and 2% for 50 bond lengths, and 1% high and 13% for 53 coordination numbers. No formation energy or thermal conductivity was compared.", "properties": {"density": {"bar": "met", "least_change_taken_as_resolved": "12%"}, "Young's modulus": {"bar": "missed, with an error in a change of 21% (23% among films), against a bar of 11% and 64% for predicting no change", "least_change_taken_as_resolved": "26%"}, "refractive index": {"bar": "missed, with an error in a change of 4.1% among films, against a bar of 3.5% and 19% for predicting no change", "least_change_taken_as_resolved": "7%"}, "dielectric constant κ": {"bar": "missed, with an error in a change of 37% (45% among films), against a bar of 15% and 90% for predicting no change", "least_change_taken_as_resolved": "57%"}, "Tauc gap": {"bar": "missed, with an error in a change of 23%, against a bar of 9% and 39% for predicting no change", "least_change_taken_as_resolved": "26%"}, "mean bond length": {"bar": "missed, with an error in a change of 2.7% among films, against a bar of 2% and 22% for predicting no change", "least_change_taken_as_resolved": "4%"}, "mean coordination number": {"bar": "missed, with an error in a change of 13% (15% among films), against a bar of 10% and 69% for predicting no change", "least_change_taken_as_resolved": "17%"}}}, "known_limit": "In the comparison with measurements, five of nine films with much La or Zr had a calculated κ of 1.6 to 1.8 times the measured one, though two of LaLuO₃ had a third too little. So a rise in κ that comes from adding either may not be real.", "atoms_in_the_cell": {"Hf": 21, "O": 66, "Zr": 12}, "density_g_per_cm3": 7.923, "youngs_modulus_gpa": 168.674, "mean_coordination": 6.424, "mean_bond_length_angstrom": 2.111, "formation_energy_ev_per_atom": -3.718, "bulk_modulus_gpa": 143.829, "shear_modulus_gpa": 64.649, "failures": [], "structure_from_the_learned_potential": {"cubic_cell_side_angstrom": 10.749, "positions_angstrom": {"Hf": [[7.802, 9.186, 0.208], [6.031, 5.104, 3.491], [1.04, 2.28, 4.981], [5.778, 2.563, 7.148], [5.449, 7.313, 7.969], [3.758, 7.309, 3.51], [10.143, 6.701, 10.594], [4.144, 6.44, 0.473], [10.252, 7.898, 2.772], [2.414, 1.574, 1.135], [3.741, 3.458, 9.831], [5.908, 2.817, 1.358], [1.603, 1.234, 8.335], [10.253, 0.887, 2.267], [10.435, 3.984, 7.632], [9.129, 3.945, 1.235], [10.102, 9.361, 8.539], [5.782, 9.686, 5.712], [7.512, 10.601, 3.063], [1.953, 6.548, 8.544], [8.58, 1.825, 9.495]], "O": [[5.233, 4.571, 0.314], [9.762, 5.686, 6.516], [3.735, 0.943, 2.498], [0.734, 7.846, 1.17], [6.321, 7.758, 6.059], [3.383, 10.579, 10.701], [2.953, 5.328, 9.895], [0.658, 7.937, 9.426], [8.874, 8.04, 9.624], [5.366, 9.33, 7.793], [5.539, 10.629, 3.871], [7.036, 2.763, 5.64], [5.36, 6.543, 2.32], [10.023, 3.162, 5.733], [2.807, 3.572, 1.234], [0.198, 5.448, 9.053], [4.612, 1.933, 0.095], [10.605, 0.8, 4.391], [0.079, 5.083, 0.978], [9.505, 9.779, 3.194], [9.769, 2.171, 0.577], [5.105, 3.288, 3.222], [10.35, 2.092, 8.564], [5.143, 0.783, 6.241], [7.717, 10.13, 5.126], [3.822, 6.337, 7.438], [3.686, 8.575, 1.842], [0.326, 6.209, 3.51], [5.334, 4.049, 8.49], [7.422, 3.072, 10.728], [1.531, 7.942, 7.004], [5.929, 9.937, 10.42], [1.478, 5.293, 6.883], [4.747, 5.886, 4.77], [3.824, 1.973, 8.329], [0.336, 10.505, 6.875], [2.916, 10.409, 7.812], [8.506, 5.436, 10.69], [2.836, 6.073, 2.127], [5.781, 6.805, 9.916], [4.303, 3.22, 5.804], [7.127, 6.131, 7.835], [7.623, 5.33, 4.7], [3.917, 8.884, 5.054], [0.814, 8.802, 4.653], [1.129, 2.233, 2.621], [1.088, 10.676, 1.43], [2.428, 6.561, 4.804], [1.969, 2.307, 9.978], [2.064, 3.942, 4.384], [6.368, 0.979, 1.79], [9.24, 8.547, 6.915], [6.542, 1.347, 8.603], [7.423, 4.038, 2.399], [0.812, 10.446, 9.539], [9.298, 7.667, 4.643], [10.016, 3.842, 3.057], [8.691, 10.627, 1.157], [8.887, 7.624, 1.393], [1.432, 2.72, 6.952], [2.572, 0.89, 5.09], [8.398, 3.674, 8.393], [3.196, 7.805, 9.928], [6.63, 9.098, 1.972], [8.461, 1.644, 3.259], [8.675, 10.546, 9.283]], "Zr": [[0.523, 6.769, 5.489], [8.132, 6.788, 6.103], [3.247, 4.953, 5.847], [9.792, 9.803, 5.298], [4.895, 10.207, 1.498], [4.371, 1.591, 4.401], [6.945, 4.91, 9.525], [2.254, 9.619, 6.077], [1.412, 4.528, 2.439], [1.834, 9.171, 0.047], [8.521, 3.34, 4.43], [4.773, 0.193, 8.98]]}}, "structure_relaxed_by_dft": {"cubic_cell_side_angstrom": 10.733, "positions_angstrom": {"Hf": [[7.787, 9.169, 0.207], [6.033, 5.114, 3.466], [1.029, 2.291, 4.963], [5.761, 2.563, 7.146], [5.445, 7.305, 7.957], [3.747, 7.296, 3.507], [10.132, 6.686, 10.585], [4.139, 6.442, 0.474], [10.247, 7.898, 2.774], [2.403, 1.563, 1.123], [3.731, 3.454, 9.82], [5.89, 2.811, 1.357], [1.592, 1.225, 8.31], [10.232, 0.889, 2.264], [10.42, 3.976, 7.62], [9.118, 3.933, 1.226], [10.096, 9.341, 8.529], [5.773, 9.676, 5.713], [7.493, 10.584, 3.064], [1.95, 6.538, 8.528], [8.565, 1.815, 9.483]], "O": [[5.222, 4.569, 0.326], [9.736, 5.677, 6.52], [3.736, 0.961, 2.49], [0.741, 7.814, 1.169], [6.292, 7.739, 6.041], [3.374, 10.566, 10.693], [2.949, 5.323, 9.876], [0.659, 7.921, 9.416], [8.868, 8.028, 9.612], [5.38, 9.317, 7.792], [5.52, 10.599, 3.864], [7.02, 2.75, 5.626], [5.359, 6.558, 2.303], [10.006, 3.169, 5.723], [2.82, 3.555, 1.211], [0.195, 5.436, 9.047], [4.618, 1.918, 0.072], [10.584, 0.799, 4.389], [0.081, 5.069, 0.974], [9.48, 9.769, 3.187], [9.768, 2.164, 0.567], [5.103, 3.295, 3.222], [10.33, 2.07, 8.54], [5.14, 0.787, 6.236], [7.701, 10.11, 5.13], [3.817, 6.32, 7.425], [3.664, 8.546, 1.82], [0.323, 6.19, 3.503], [5.323, 4.047, 8.485], [7.417, 3.065, 10.726], [1.527, 7.931, 6.992], [5.918, 9.922, 10.409], [1.465, 5.281, 6.878], [4.736, 5.871, 4.746], [3.823, 1.974, 8.308], [0.334, 10.492, 6.872], [2.918, 10.39, 7.79], [8.485, 5.439, 10.692], [2.84, 6.051, 2.125], [5.78, 6.801, 9.907], [4.305, 3.223, 5.804], [7.118, 6.127, 7.829], [7.61, 5.331, 4.69], [3.911, 8.867, 5.041], [0.814, 8.795, 4.633], [1.139, 2.224, 2.621], [1.077, 10.643, 1.434], [2.422, 6.558, 4.806], [1.967, 2.292, 9.954], [2.08, 3.934, 4.371], [6.35, 0.976, 1.795], [9.229, 8.524, 6.904], [6.536, 1.346, 8.595], [7.417, 4.02, 2.401], [0.814, 10.429, 9.524], [9.293, 7.656, 4.633], [10.017, 3.804, 3.045], [8.66, 10.63, 1.157], [8.879, 7.622, 1.398], [1.428, 2.72, 6.937], [2.566, 0.894, 5.085], [8.387, 3.67, 8.394], [3.198, 7.796, 9.894], [6.622, 9.079, 1.969], [8.445, 1.639, 3.258], [8.664, 10.524, 9.271]], "Zr": [[0.515, 6.757, 5.486], [8.117, 6.789, 6.1], [3.248, 4.956, 5.843], [9.768, 9.798, 5.291], [4.886, 10.19, 1.499], [4.363, 1.603, 4.394], [6.931, 4.911, 9.523], [2.247, 9.616, 6.045], [1.416, 4.515, 2.431], [1.833, 9.149, 0.054], [8.501, 3.345, 4.421], [4.762, 0.201, 8.975]]}}, "run_times": ["melt and quench on the learned potential PET-MAD-S 1.6, 2 runs (99 atoms): 6,845 to 6,940 s each on 4 vCPUs (AMD EPYC).", "r²SCAN+rVV10 relaxation in VASP, 6 runs (99 to 102 atoms): 305 to 426 s each on 16 vCPUs (AMD EPYC, Intel Xeon).", "r²SCAN response to a field in VASP, 4 runs (99 to 102 atoms): 1,109 to 2,073 s each on 16 vCPUs (AMD EPYC, Intel Xeon).", "r²SCAN+rVV10 force constants in VASP, 4 runs (99 to 102 atoms): 506 to 821 s each on 16 vCPUs (AMD EPYC, Intel Xeon).", "r²SCAN+rVV10 elastic constants in VASP, 6 runs (99 to 102 atoms): 877 to 1,688 s each on 16 vCPUs (AMD EPYC, Intel Xeon).", "HSE06 levels in VASP, 4 runs (99 to 102 atoms): 206 to 380 s each on 16 vCPUs (AMD EPYC).", "r²SCAN optical spectrum in VASP, 4 runs (99 to 102 atoms): 489 to 1,205 s each on 16 vCPUs (AMD EPYC, Intel Xeon).", "melt and quench on the learned potential PET-MAD-S 1.6 (with VASP's single points, to correct its pressure), 4 runs (99 to 102 atoms): 5,967 to 8,184 s each on 4 vCPUs (AMD EPYC)."]}